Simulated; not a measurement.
{"formula": "Pb3(AsO4)2", "space_group": "P2_1/c", "property": "large polarons", "method": {"name": "r²SCAN, by Fröhlich's model and Feynman's solution of it, from the band masses, the Born charges and the vibrations at Γ", "program": "dft", "known_error": "In our tests on six simple semiconductors and halides, the electrons' coupling lay within 20% of the value that follows from measurements in five (listed by Devreese, arXiv:cond-mat/0004497) and was half of it in CuCl (whose measured phonon we took from memory), and holes, edges of d or f bands and compounds of Pb, Bi or Po weren't tested."}, "notes": ["Spin–orbit coupling is left out. Where an edge is made of the levels of Pb or As, other than s levels, it can change that carrier's mass severalfold, and the other values change with the mass.", "Masses are in electron masses, at the polar phonons' energy from each band edge, and α is the Fröhlich coupling. The model leaves out short-range forces, which can trap a carrier whatever its α.", "Here k is in the reciprocal vectors of the cell that is given.", "The remaining notes are on the crystal's structure and ground state.", "The gap in r²SCAN is typically 20 to 30% too narrow, by our tests.", "With spin–orbit coupling a gap in r²SCAN is usually too narrow, so it needn't be nearer the real one than the gap without."], "structure": {"cell": {"a": 7.511, "b": 6.221, "c": 9.434, "beta": 114.78}, "sites": [["Pb", "2a", 0, 0, 0], ["Pb", "4e", 0.3776, 0.0882, 0.7873], ["As", "4e", 0.2028, 0.5181, 0.9026], ["O", "4e", 0.0359, 0.0354, 0.7203], ["O", "4e", 0.255, 0.201, 0.5233], ["O", "4e", 0.2799, 0.7378, 0.0162], ["O", "4e", 0.3195, 0.0306, 0.2844]], "relaxed_in": "r²SCAN", "starting_structure": "a measured one from the Crystallography Open Database"}, "values": {"electron_frohlich_coupling": null, "electron_polaron_binding_meV": null, "electron_polaron_mass_m_e": null, "hole_frohlich_coupling": 6.36, "hole_polaron_binding_meV": null, "hole_polaron_mass_m_e": null, "mean_longitudinal_polar_phonon_meV": 37}, "ground_state": {"method": "r²SCAN", "program": "dft", "energy_above_hull_meV_per_atom": 0, "magnetic_order": "none"}, "notes_on_the_results": {"notes": ["ε∞ is 4.36 and ε₀ is 29.7, and 1/ε∞ − 1/ε₀, as a mean over directions, is 0.195. The longitudinal polar modes that screen most lie between 18 and 106 meV. One mean stands for them only roughly.", "Electrons, at a point near k = (0.5, 0.41, 0): the conductivity mass is 1.3, and α uses ⟨√m⟩² = 2.4. Summed over the polar modes, α is 6.21, and with a mean phonon of 37 meV the length √(ħ/2mω) is 6.5 Å. The polaron is bound by 259 meV, and its mass is 21. With the band's anisotropy, the coupling is taken to add to the polaron's mass as α = 7.10 would in a round band. By direction and band, the masses run from about 1.2 to 6.5 or more, so one mass stands for them only roughly. The polaron's binding and mass are unsure, since so strongly coupled a carrier may well trap itself and hop, which a large polaron's model doesn't describe. None of these numbers for the electrons counts as a value, since their band is so far from a parabola that the fitted conductivity mass may be far too light, and since in r²SCAN another valley at a point near k = (0.22, 0.47, −0.4), or a flat stretch of the band, lies within 0.05 eV of their edge, and the model leaves that out.", "Holes, at the zone-boundary point k = (0.5, 0.5, 0): the conductivity mass is 1.9, and α uses ⟨√m⟩² = 2.6, over 2 bands. Summed over the polar modes, α is 6.36, and with a mean phonon of 38 meV the length √(ħ/2mω) is 6.2 Å. The polaron is bound by 270 meV, and its mass is 86. With the band's anisotropy, the coupling is taken to add to the polaron's mass as α = 8.47 would in a round band. The bands' mixing, which is left out, would make the polaron heavier. By direction and band, the masses run from about 0.88 to 26 or more, so one mass stands for them only roughly. The polaron's binding and mass count as no value, since so strongly coupled a carrier may well trap itself and hop, which a large polaron's model doesn't describe."]}, "run_times": {"this_property": ["r²SCAN DFPT Γ-point phonons, permittivity and Born charges with their ground state (26 atoms, 24 k-points, further k-points of its own for the field's response): 55 s on 16 vCPUs (AMD EPYC).", "r²SCAN DFPT Γ-point phonons with their ground state (26 atoms, 100 k-points): 2.0 min on 16 vCPUs (AMD EPYC).", "r²SCAN single point with band energies, 3 runs (26 atoms, 24 k-points): from 21 s (bands at 17 k-points) to 45 s (bands at 197 k-points) on 16 vCPUs (Intel Xeon), summing to 1.8 min.", "r²SCAN single point with band energies (26 atoms, 24 k-points, bands at 1 k-point): 32 s on 4 vCPUs (Intel Xeon).", "Together these used 77 vCPU-minutes."]}}